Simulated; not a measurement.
{"formula": "PaV3O6", "space_group": "R3", "property": "relaxed structure and formation energy", "method": {"name": "r²SCAN+U (U = 1 eV on V)", "program": "dft", "known_error": "On oxides and halides with a U in our tests, it missed measured formation enthalpies by 0.03 eV per atom and volumes by 1% on average."}, "notes": ["The values with spin–orbit coupling rest on a further run, with no atom moved and the spins started along c. All the others leave it out. With Pa to Cm we haven't tested the coupling's effect on the formation energy against measurement, and it can differ much between functionals and between programs.", "The hull is built from a list of measured and predicted phases of these elements, in the same method. Most of those were relaxed by a learned potential and then loosely by DFT, which in a few left the potential's cell as it was.", "The energies of the metals with a U, and of O₂, F₂ and Cl₂, each have a shift that is fitted to measured formation enthalpies.", "A label such as V1 counts that element's sites, in the structure's order.", "The formation energy is relative to tetragonal Pa, V's fitted energy and O₂'s fitted energy.", "Our list of phases has no other structure of this formula, so none was compared.", "Few compounds of Pa have been made, so a missing competing phase is likelier than usual.", "Protactinium has no stable isotope, so this crystal is radioactive.", "In our tests on oxides, the gap in r²SCAN with a U missed measured ones by 0.5 eV on average, and was about as often too wide as too narrow.", "r²SCAN+U can choose the wrong magnetic order, or give one to a crystal that really has none."], "caution": "Some of these results are doubtful; see the notes after them.", "structure": {"cell": {"a": 5.328, "c": 14.307}, "sites": [["Pa", "3a", 0, 0, 0], ["V", "3a", 0, 0, 0.2], ["V", "3a", 0, 0, 0.5068], ["V", "3a", 0, 0, 0.7008], ["O", "9b", 0.0502, 0.3654, 0.269], ["O", "9b", 0.0163, 0.6659, 0.772]], "relaxed_in": "r²SCAN+U (U = 1 eV on V)", "before_relaxation": {"source": "a calculated one from the Alexandria database", "space_group": "R3", "cell": {"a": 5.393, "c": 14.773}, "sites": [["Pa", "3a", 0, 0, 0], ["V", "3a", 0, 0, 0.2041], ["V", "3a", 0, 0, 0.5051], ["V", "3a", 0, 0, 0.7052], ["O", "9b", 0.0456, 0.3495, 0.2724], ["O", "9b", 0.0466, 0.6768, 0.7743]]}}, "values": {"formation_energy_eV_per_atom": -2.85, "energy_above_hull_meV_per_atom": 39, "band_gap_eV": 0.63, "gap_is_direct": true, "least_direct_gap_eV": 0.63, "density_g_per_cm3": 6.8, "volume_Å3_per_atom": 11.72, "magnetic_order": "ferrimagnetic", "kind_of_order_is_decided_in_this_method": true, "net_moment_μB_per_formula_unit": 2.0, "formation_energy_with_spin_orbit_eV_per_atom": -2.858, "band_gap_with_spin_orbit_eV": 0.63, "dimensions_of_bonding": 3, "is_polar": true, "nearest_neighbours_Å": {"V–O": 2.06, "Pa–O": 2.17}, "neighbours": {"Pa": "6 O (3 at 2.17 and 3 at 2.26 Å) [PaO₆ octahedron, angles 80 to 103°]", "V1": "6 O (3 at 2.08 and 3 at 2.16 Å) [VO₆ octahedron, angles 83 to 99°]", "V2": "6 O (3 at 2.06 and 3 at 2.07 Å) [VO₆ octahedron, angles 81 to 100°]", "V3": "6 O (3 at 2.09 and 3 at 2.10 Å) [VO₆ octahedron, angles 80 to 98°]", "O1": "3 V (1 at 2.07, 1 at 2.08 and 1 at 2.10 Å) and 1 Pa at 2.17 Å", "O2": "3 V (1 at 2.06, 1 at 2.09 and 1 at 2.16 Å) and 1 Pa at 2.26 Å"}, "shortest_distances_of_other_pairs_Å": {"V–V": 2.78, "Pa–V": 2.86}, "lowest_mixture_of_other_formulas": [{"formula": "V5O6", "space_group": "P-1", "share_of_atoms": 0.55, "formation_energy_eV_per_atom": -2.315, "structure_is_from": "our own calculations"}, {"formula": "Pa2VO6", "space_group": "C2/c", "share_of_atoms": 0.45, "formation_energy_eV_per_atom": -3.59, "structure_is_from": "our own calculations"}], "energy_above_that_mixture_meV_per_atom": 39}, "notes_on_the_results": {"notes": ["DFT reaches this structure both by itself and after a learned potential has taken the relaxation's first steps. No distortion of lower symmetry was looked for, except any that an order of spins or orbitals brings, so the crystal may be unstable against one.", "Through its 6 O, Pa shares a face with 1 V, edges with 3 V, and corners with 9 V. Through its 6 O, V1 shares a face with 1 Pa, edges with 3 V, and corners with 3 Pa and 6 V (V–O–V 132 to 138°). Through its 6 O, V2 shares a face with 1 V, edges with 3 V, and corners with 6 Pa and 3 V (V–O–V 124°). Through its 6 O, V3 shares a face with 1 V, edges with 3 Pa, and corners with 9 V (V–O–V 124 to 138°).", "The relaxed crystal is itself among the listed phases, one from Alexandria.", "Occupations of the d shells' natural orbitals, out of 1 for each spin, with U = 1 eV on V: V1, majority 0.95 × 2, 0.85, 0.16 × 2 and minority 0.15 × 2, 0.06, 0.05 × 2; V2, majority 0.98 × 2, 0.29, 0.23 × 2 and minority 0.19 × 2, 0.10, 0.07 × 2; V3, majority 0.92 × 2, 0.75, 0.19 × 2 and minority 0.16 × 2, 0.06, 0.05 × 2.", "The electrons with a U may settle in several states, and this is the lowest that a search found in this cell.", "The band gap is direct, at the zone-boundary point k = (0, 0, 1.5). Both edges of the gap belong to the majority spin. Here k is in the reciprocal axes of the conventional cell.", "Spin–orbit coupling changes the gap by at most a third, and on average narrows the direct gaps by under a third of the least one, so the bands are taken not to be inverted by it."]}, "run_times": {"relaxation_and_ground_state": ["The learned potential PET-OMat, first guess at the structure, which DFT may not use (10 atoms): 9 s on 4 vCPUs (Intel Xeon).", "r²SCAN+U single point, 15 runs (10 atoms): from 6 s (50 k-points, spin-polarised, light settings) to 1.8 min (400 k-points, spin-polarised) on 4 vCPUs, summing to 9.3 min.", "r²SCAN+U single point, 13 runs (spin-polarised): from 10 s (20 atoms, 98 k-points, light settings) to 67 s (20 atoms, 100 k-points, light settings) on 16 vCPUs, summing to 7.3 min.", "r²SCAN+U search for the lowest filling of the orbitals, 3 runs (10 atoms, 25 k-points, spin-polarised, light settings): 4 to 29 s each on 4 vCPUs, summing to 60 s.", "r²SCAN+U relaxation, 4 runs (10 atoms, spin-polarised): from 28 s (5×5×5 k-mesh, 2 steps) to 17 min (7×7×7 k-mesh, 14 steps) on 4 vCPUs, summing to 21 min.", "r²SCAN+U relaxation (10 atoms, 196 k-points, spin-polarised, 8 steps): 69 s on 16 vCPUs (AMD EPYC).", "r²SCAN+U single point with band energies, 2 runs (10 atoms, 7×7×7 k-mesh, spin-polarised): 44 s (bands at 3 k-points) and 1.8 min (bands at 175 k-points) on 4 vCPUs.", "r²SCAN+U single point with band energies (10 atoms, 100 k-points, bands at 14 k-points, spin-polarised): 7 s on 16 vCPUs (AMD EPYC).", "r²SCAN+U+SOC single point with band energies, 2 runs (10 atoms, 100 k-points): 31 s (bands at 14 k-points) and 62 s (with a search for the band edges over many further k-points) on 16 vCPUs (AMD EPYC).", "Together these used 5.0 vCPU-hours."]}}